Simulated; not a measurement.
{"formula": "K2ScPaS4", "space_group": "P2/m", "property": "relaxed structure and formation energy", "method": {"name": "r²SCAN", "program": "dft", "known_error": "On compounds of Pa to Cm in our tests, with or without rVV10, it missed over 50 measured formation enthalpies by 0.07 to 0.08 eV per atom and 147 volumes by 2.2% on average. Its competing phases and elements may have used any of our builds. Put on one zero, their energies agreed within 0.13 meV per atom in nine of ten, but about one magnetic run in fifty ended in another state."}, "notes": ["A learned potential took the relaxation's first steps, and DFT finished it. No distortion of lower symmetry was looked for, except any that an order of spins or orbitals brings, so the crystal may be unstable against one.", "The values with spin–orbit coupling rest on a further run, with no atom moved and the spins started along c. All the others leave it out. With Pa to Cm we haven't tested the coupling's effect on the formation energy against measurement, and it can differ much between functionals and between programs.", "The hull is built from a list of measured and predicted phases of these elements, in the same method. Most of those were relaxed by a learned potential and then loosely by DFT, which in a few left the potential's cell as it was.", "In our tests the cohesive energies of 22 transition metals missed by 0.4 eV per atom on average, and a compound carries its elements' errors in proportion.", "In our tests the cohesive energies of Th to Cm missed by up to 1 eV per atom.", "A label such as K1 counts that element's sites, in the structure's order.", "The formation energy is relative to bcc K, hcp Sc (ferromagnetic in r²SCAN, unlike the real metal; the moments lower that metal by about 40 meV per Sc atom), tetragonal Pa and orthorhombic S₈.", "Our list of phases has no other structure of this formula, so none was compared.", "Few compounds of Pa have been made, so a missing competing phase is likelier than usual.", "A partly filled 5f shell has several states in r²SCAN, and a calculation can end in one that is up to 0.1 eV per atom above the lowest, with another gap and another ranking of the magnetic orders.", "The moments on protactinium are the spins alone, without the orbital moment, which opposes the spin and is usually as large or larger. The real moments on protactinium, and their order, may be quite different, or they may vanish.", "Protactinium has no stable isotope, so this crystal is radioactive.", "r²SCAN puts the filled 5f levels of protactinium too high and the empty ones too low, which can close a gap.", "r²SCAN can give a metal moments that are too large, or that the real one lacks, and can choose the wrong order."], "caution": "Some of these results are doubtful; see the notes after them.", "values": {"formation_energy_eV_per_atom": -1.87, "energy_above_hull_meV_per_atom": 50, "cohesive_energy_eV_per_atom": 4.86, "band_gap_eV": 0.0, "states_at_fermi_level_per_eV_per_atom": null, "unenhanced_sommerfeld_coefficient_mJ_per_K2_per_mol_of_atoms": null, "density_g_per_cm3": 4.05, "volume_Å3_per_atom": 24.75, "magnetic_order": "antiferromagnetic", "kind_of_order_is_decided_in_this_method": false, "net_moment_μB_per_formula_unit": 0.0, "formation_energy_with_spin_orbit_eV_per_atom": -1.869, "band_gap_with_spin_orbit_eV": 0.0, "states_at_fermi_level_with_spin_orbit_per_eV_per_atom": null, "dimensions_of_bonding": 3, "is_polar": false, "nearest_neighbours_Å": {"Sc–S": 2.66, "Pa–S": 2.76, "K–S": 3.11}, "neighbours": {"K1": "6 S (4 at 3.11 and 2 at 3.13 Å) [KS₆ octahedron, angles 75 to 105°]", "K2": "6 S (2 at 3.20 and 4 at 3.22 Å) [KS₆ octahedron, angles 75 to 105°]", "Sc": "6 S (2 at 2.66 and 4 at 2.67 Å) [ScS₆ octahedron, angles 86 to 94°]", "Pa": "6 S (2 at 2.76 and 4 at 2.78 Å) [PaS₆ octahedron, angles 85 to 95°]", "S1": "2 Sc at 2.67 Å, 1 Pa at 2.76 Å and 3 K (1 at 3.13 and 2 at 3.22 Å)", "S2": "1 Sc at 2.66 Å, 2 Pa at 2.78 Å and 3 K (2 at 3.11 and 1 at 3.20 Å)"}, "shortest_distances_of_other_pairs_Å": {"K–K": 3.91, "Sc–Sc": 3.91, "Pa–Pa": 3.91, "Sc–Pa": 3.95}, "lowest_mixture_of_other_formulas": [{"formula": "KScS2", "space_group": "R-3m", "share_of_atoms": 0.5, "formation_energy_eV_per_atom": -2.033}, {"formula": "K2PaS3", "space_group": "C2/m", "share_of_atoms": 0.25, "formation_energy_eV_per_atom": -1.816, "structure_is_from": "Alexandria"}, {"formula": "KPa2S3", "space_group": "P6_3/mmc", "share_of_atoms": 0.25, "formation_energy_eV_per_atom": -1.794, "structure_is_by_analogy": true}], "energy_above_that_mixture_meV_per_atom": 50}, "structure": {"cell": {"a": 6.859, "b": 3.913, "c": 7.704, "beta": 106.8}, "sites": [["K", "1a", 0, 0, 0], ["K", "1e", 0.5, 0.5, 0], ["Sc", "1f", 0, 0.5, 0.5], ["Pa", "1g", 0.5, 0, 0.5], ["S", "2m", 0.2218, 0, 0.6969], ["S", "2n", 0.2511, 0.5, 0.2935]], "relaxed_in": "r²SCAN", "before_relaxation": {"source": "a calculated one from the Alexandria database", "space_group": "P2/m", "cell": {"a": 6.812, "b": 3.932, "c": 7.756, "beta": 106.84}, "sites": [["K", "1a", 0, 0, 0], ["K", "1e", 0.5, 0.5, 0], ["Sc", "1f", 0, 0.5, 0.5], ["Pa", "1g", 0.5, 0, 0.5], ["S", "2m", 0.2247, 0, 0.6966], ["S", "2n", 0.2544, 0.5, 0.2951]]}}, "notes_on_the_results": {"notes": ["Through its 6 S, Sc shares edges with 2 Sc and 4 Pa. Through its 6 S, Pa shares edges with 4 Sc and 2 Pa. That count leaves out K.", "The magnetic order is undecided, since the lowest states are too close to rank with confidence.", "No value is given for the states at the Fermi level or the Sommerfeld coefficient, since the states vary too steeply with energy there for an average to describe them."]}, "run_times": {"relaxation_and_ground_state": ["The learned potential PET-MAD, first guess at the structure, which DFT may not use (8 atoms): 11 s on 4 vCPUs (AMD EPYC).", "r²SCAN single point, 2 runs (8 atoms): 15 s (50 k-points, spin-polarised) and 17 s (240 k-points, light settings) on 4 vCPUs (Intel Xeon).", "r²SCAN single point, 16 runs (spin-polarised): from 13 s (8 atoms, 240 k-points, light settings) to 63 s (32 atoms, 60 k-points, light settings) on 16 vCPUs (Intel Xeon), summing to 7.1 min.", "r²SCAN relaxation (8 atoms, 200 k-points, spin-polarised, 6 steps): 15 s on 16 vCPUs (AMD EPYC).", "r²SCAN single point with band energies (16 atoms, 252 k-points, bands at 182 k-points, spin-polarised): 71 s on 16 vCPUs (Intel Xeon).", "r²SCAN single point with density of states (16 atoms, 70 k-points, 560-point k-mesh for the density of states, spin-polarised): 38 s on 16 vCPUs (Intel Xeon).", "r²SCAN+SOC single point with density of states (16 atoms, 70 k-points, 560-point k-mesh for the density of states): 3.0 min on 16 vCPUs (Intel Xeon).", "Together these used 3.3 vCPU-hours."]}}